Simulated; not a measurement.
{"formula": "Li2NpPuF8", "space_group": "I-4", "property": "relaxed structure and formation energy", "method": {"name": "r²SCAN+U (U = 1 eV on Np and 1 eV on Pu)", "program": "dft", "known_error": "On 18 oxides and halides of Np and Pu in our tests, each left out of the fit of its elements' energies, it missed measured formation enthalpies by 0.04 eV per atom on average, but, partly against estimated enthalpies, it put some halides 0.05 to 0.27 too low."}, "notes": ["A learned potential took the relaxation's first steps, and DFT finished it. No distortion of lower symmetry was looked for, except any that an order of spins or orbitals brings, so the crystal may be unstable against one.", "The values with spin–orbit coupling rest on a further run, with no atom moved and the spins started along c. All the others leave it out.", "The hull is built from a list of measured and predicted phases of these elements, in the same method. Most of those were relaxed by a learned potential and then loosely by DFT, which in a few left the potential's cell as it was.", "The energies of the metals with a U, and of O₂, F₂ and Cl₂, each have a shift that is fitted to measured formation enthalpies.", "In our tests on halides, partly against estimated enthalpies, the method favoured trivalent Np too much, by up to 0.25 eV per atom, which bears on the energy above the hull.", "The density takes Pu's mass number as 244.", "A label such as Li1 counts that element's sites, in the structure's order.", "The formation energy is relative to bcc Li, Np's fitted energy, Pu's fitted energy and F₂'s fitted energy.", "Our list of phases has no other structure of this formula, so none was compared.", "The moments on neptunium and plutonium are the spins alone, without the orbital moment, which opposes the spin and is usually as large or larger. The real moments on neptunium and plutonium, and their order, may be quite different, or they may vanish. With five 5f electrons plutonium's real moment is about 1 μB at most, and with six it is zero, so a larger spin here doesn't mean a larger real moment.", "Neptunium and plutonium have no stable isotopes, so this crystal is radioactive.", "The formation energy isn't corrected for spin–orbit coupling.", "In our tests on NpO₂ and PuO₂, the gap in r²SCAN+U was 0.9 to 1.4 eV too narrow (against the measured gaps in McCleskey et al., J. Appl. Phys. 113, 013515, 2013).", "With spin–orbit coupling a gap in r²SCAN+U is usually too narrow, so it needn't be nearer the real one than the gap without.", "r²SCAN+U can choose the wrong magnetic order, or give one to a crystal that really has none."], "caution": "Some of these results are doubtful; see the notes after them.", "structure": {"cell": {"a": 5.283, "c": 11.477}, "sites": [["Li", "2a", 0, 0, 0], ["Li", "2c", 0, 0.5, 0.25], ["Np", "2b", 0, 0, 0.5], ["Pu", "2d", 0, 0.5, 0.75], ["F", "8g", 0.158, 0.2297, 0.3315], ["F", "8g", 0.1555, 0.7304, 0.9173]], "relaxed_in": "r²SCAN+U (U = 1 eV on Np and 1 eV on Pu)", "before_relaxation": {"source": "a calculated one from the Alexandria database", "space_group": "I-4", "cell": {"a": 5.361, "c": 11.45}, "sites": [["Li", "2a", 0, 0, 0], ["Li", "2c", 0, 0.5, 0.25], ["Np", "2b", 0, 0, 0.5], ["Pu", "2d", 0, 0.5, 0.75], ["F", "8g", 0.1605, 0.2285, 0.335], ["F", "8g", 0.1665, 0.7299, 0.9173]]}}, "values": {"formation_energy_eV_per_atom": -3.822, "energy_above_hull_meV_per_atom": 51, "band_gap_eV": 1.56, "gap_is_direct": false, "least_direct_gap_eV": 1.96, "density_g_per_cm3": 6.71, "volume_Å3_per_atom": 13.35, "magnetic_order": "ferrimagnetic", "kind_of_order_is_decided_in_this_method": true, "net_moment_μB_per_formula_unit": 1.0, "band_gap_with_spin_orbit_eV": 1.44, "dimensions_of_bonding": 3, "is_polar": false, "nearest_neighbours_Å": {"Li–F": 1.9, "Pu–F": 2.37, "Np–F": 2.39}, "neighbours": {"Li1": "4 F at 1.90 Å [LiF₄ tetrahedron, angles 104 to 120°]", "Li2": "4 F at 1.90 Å [LiF₄ tetrahedron, angles 104 to 121°]", "Np": "8 F (4 at 2.39 and 4 at 2.43 Å) [NpF₈ triangular dodecahedron]", "Pu": "8 F (4 at 2.37 and 4 at 2.42 Å) [PuF₈ triangular dodecahedron]", "F1": "1 Li at 1.90 Å, 1 Pu at 2.37 Å and 1 Np at 2.43 Å", "F2": "1 Li at 1.90 Å, 1 Np at 2.39 Å and 1 Pu at 2.42 Å"}, "shortest_distances_of_other_pairs_Å": {"Li–Np": 3.74, "Li–Pu": 3.74, "Li–Li": 3.9, "Np–Pu": 3.9}, "lowest_mixture_of_other_formulas": [{"formula": "LiF", "space_group": "Fm-3m", "share_of_atoms": 0.333, "formation_energy_eV_per_atom": -3.182, "structure_is_from": "the Materials Project"}, {"formula": "NpF3", "space_group": "P6_3cm", "share_of_atoms": 0.333, "formation_energy_eV_per_atom": -4.209, "structure_is_by_analogy": true}, {"formula": "PuF3", "space_group": "P6_3cm", "share_of_atoms": 0.333, "formation_energy_eV_per_atom": -4.229, "structure_is_by_analogy": true}], "energy_above_that_mixture_meV_per_atom": 51}, "notes_on_the_results": {"notes": ["Through its 4 F, each Li shares corners with 4 Np and 4 Pu. Through its 8 F, Np shares edges with 4 Pu, and corners with 8 Li. Through its 8 F, Pu shares edges with 4 Np, and corners with 8 Li.", "An order of the f orbitals strains the crystal by up to 0.4% and shifts atoms by up to 0.03 Å, which is averaged out in the structure that is given. Before that averaging, Pu has 8 F at 2.36 to 2.45 Å.", "Occupations of the f shells' natural orbitals, out of 1 for each spin, with U = 1 eV on Np and 1 eV on Pu: Np, majority 1.00 × 2, 0.99 × 2, 0.03, 0.02 × 2 and minority 0.03, 0.02 × 5, 0.01; Pu, majority 0.99 × 5, 0.05, 0.03 and minority 0.04, 0.02 × 5, 0.01. These 5f orbitals are found without spin–orbit coupling, which would mix them, so the real states are combinations of them.", "The electrons with a U may settle in several states, and this is the lowest that a search found in this cell. The orbitals with a U have less symmetry than the starting structure, and the atoms were free to follow.", "The band gap runs from the top of the valence bands at the zone-boundary point k = (0, 0, 1) in the minority spin to the bottom of the conduction bands at the zone-boundary point k = (0, 0, 1) in the other. The least direct gap within one spin lies at the zone-boundary point k = (0.5, 0, 0.5). Here k is in the reciprocal axes of the conventional cell."]}, "run_times": {"relaxation_and_ground_state": ["The learned potential PET-OMat, first guess at the structure, which DFT may not use (12 atoms): 10 s on 4 vCPUs (AMD EPYC).", "r²SCAN+U single point, 20 runs (spin-polarised): from 30 s (12 atoms, 36 k-points, light settings) to 7.8 min (12 atoms, 75 k-points) on 4 vCPUs (Intel Xeon), summing to 53 min.", "r²SCAN+U single point, 11 runs (24 atoms, spin-polarised): from 16 s (24 k-points, light settings) to 5.8 min (144 k-points) on 16 vCPUs, summing to 9.0 min.", "r²SCAN+U search for the lowest filling of the orbitals, 3 runs (12 atoms, spin-polarised, light settings): from 67 s (3×3×3 k-mesh) to 8.9 min (16 k-points) on 4 vCPUs (Intel Xeon), summing to 14 min.", "r²SCAN+U relaxation, 6 runs (12 atoms, spin-polarised): from 1.8 min (75 k-points, 7 steps) to 7.4 min (288 k-points, 4 steps) on 16 vCPUs, summing to 30 min.", "r²SCAN+U single point with band energies, 2 runs (12 atoms, 288 k-points, spin-polarised): 2.3 min (bands at 203 k-points) and 2.7 min (bands at 30 k-points) on 16 vCPUs (Intel Xeon).", "r²SCAN+U single point with band energies (12 atoms, 36 k-points, bands at 17 k-points, spin-polarised): 2.6 min on 4 vCPUs (Intel Xeon).", "r²SCAN+U+SOC single point with band energies, 2 runs (12 atoms, 36 k-points): 93 s (bands at 17 k-points) and 8.2 min (with a search for the band edges over many further k-points) on 16 vCPUs.", "Together these used 19 vCPU-hours."]}}